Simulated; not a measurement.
{"formula": "Bi3VO7", "space_group": "P-1", "property": "effective masses", "method": {"name": "r²SCAN without spin–orbit coupling or phonons, as the bare bands' conductivity masses, averaged over each edge's carriers at 300 K", "program": "The DFT code and BoltzTraP2 26.3.1"}, "notes": ["A carrier's mass is the harmonic mean over directions.", "The distance to the next band is the least at one k-point, among the states within 0.1 eV of the edge.", "A density-of-states mass gives the effective density of states at 300 K, and can lie under the conductivity mass where a band isn't parabolic.", "Spin–orbit coupling on its heavy atoms can change the masses markedly.", "Values are capped at 50 mₑ. A heavier mass is only rough, and the interpolation's noise can make it far too light.", "Coordinates of k are in the reciprocal axes of the conventional cell.", "The remaining notes are on the crystal's structure and ground state.", "Another structure of this formula is level with the crystal within the error of learned potentials' estimate, and it wasn't calculated. The estimate rests on a structure that a learned potential relaxed, and DFT didn't.", "With spin–orbit coupling a gap in r²SCAN is usually too narrow, so it needn't be nearer the real one than the gap without."], "caution": "Some of these results are doubtful; see the notes after them.", "values": {"electron_mass_mₑ": 5.9, "electron_masses_by_direction_mₑ": {"at 27° from [1−10]": 3.8, "at 4° from [110]": 4.3, "normal to the ab plane": "over 50"}, "electron_density_of_states_mass_mₑ": 7.1, "effective_density_of_conduction_states_at_300_K_per_cm3": 4.7e+20, "conduction_bottom_at": "near k = (0.29, 0.34, 0.18)", "distance_to_the_next_conduction_band_eV": 0.01, "hole_mass_mₑ": 16, "hole_masses_by_direction_mₑ": {"at 5° from [110]": 8.7, "at 31° from [1−1−1]": 22, "at 9° from [1−11]": 38}, "hole_density_of_states_mass_mₑ": 11, "effective_density_of_valence_states_at_300_K_per_cm3": 9.1e+20, "valence_top_at": "near k = (0.29, 0.34, 0.18)", "distance_to_the_next_valence_band_eV": 0.18}, "structure": {"cell": {"a": 5.735, "b": 8.55, "c": 14.206, "alpha": 81.47, "beta": 86.57, "gamma": 88.27}, "sites": [["Bi", "2i", 0.1842, 0.0118, 0.3929], ["Bi", "2i", 0.1896, 0.2445, 0.1292], ["Bi", "2i", 0.248, 0.6114, 0.3097], ["Bi", "2i", 0.257, 0.8641, 0.0445], ["Bi", "2i", 0.2928, 0.7343, 0.6562], ["Bi", "2i", 0.3324, 0.0754, 0.7865], ["V", "2i", 0.2414, 0.4605, 0.8669], ["V", "2i", 0.2605, 0.3115, 0.5488], ["O", "2i", 0.0199, 0.0531, 0.0838], ["O", "2i", -0.0064, 0.8292, 0.7334], ["O", "2i", 0.0136, 0.2346, 0.617], ["O", "2i", 0.0311, 0.4176, 0.7942], ["O", "2i", 0.1389, 0.6215, 0.9189], ["O", "2i", 0.1736, 0.9266, 0.5559], ["O", "2i", 0.2414, 0.5051, 0.5368], ["O", "2i", 0.302, 0.2478, 0.4371], ["O", "2i", 0.3038, 0.2974, 0.9461], ["O", "2i", 0.3223, 0.8178, 0.2139], ["O", "2i", 0.5134, 0.4859, 0.2046], ["O", "2i", 0.5098, 0.117, 0.2714], ["O", "2i", 0.5114, 0.7535, 0.3804], ["O", "2i", 0.4876, 0.9645, 0.915]], "relaxed_in": "r²SCAN", "starting_structure": "a calculated one from the Open Quantum Materials Database"}, "ground_state": {"method": "r²SCAN", "program": "dft", "energy_above_hull_meV_per_atom": 0, "magnetic_order": "none"}, "notes_on_the_results": {"notes": ["Electrons, whose edge lies at a point near k = (0.29, 0.34, 0.18): 3.82 mₑ at 27° from [1−10], 4.27 at 4° from [110] and 100 normal to the ab plane, with a harmonic mean of 5.93. Their density-of-states mass, with all bands and valleys, is 7.10 mₑ. At the edge's own wavevector, the next band lies 0.21 eV higher. Among the states within 0.1 eV of the edge, that vertical distance falls to about 0.01 eV.", "The remaining notes are on the crystal's structure and ground state.", "The ground state's band edges weren't searched for again with spin–orbit coupling, so its gap with that may be too wide.", "Without spin–orbit coupling, a wide gap in r²SCAN of an oxide of Bi is typically within about 10% of the measured edge of absorption."], "on_the_method": {"known_error": "We have no test on bands as narrow as its electrons' and holes', whose masses depend strongly on the functional, and whose real carriers often hop as small polarons."}}, "run_times": {"this_property": ["r²SCAN single point with band energies, 2 runs (44 atoms, 16 k-points): 29 s (bands at 2 k-points) and 60 s (bands at 50 k-points) on 4 vCPUs (AMD EPYC).", "r²SCAN single point with band energies, 2 runs (44 atoms, 16 k-points): 6 s (bands at 276 k-points) and 6 s (bands at 320 k-points) on one H100 GPU.", "r²SCAN single point with band energies (44 atoms, 16 k-points, bands at 320 k-points): 2.6 min on 16 vCPUs (Intel Xeon).", "BoltzTraP2, band interpolation and Boltzmann transport (44 atoms, 12 bands, 286 irreducible k-points): 3 s on 4 vCPUs (AMD EPYC).", "Together these used 47 vCPU-minutes and 11 s of an H100."]}}